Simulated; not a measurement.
{"material": "amorphous Sn₆₀Zn₂₇In₁₃ oxide", "family": "amorphous oxide semiconductors", "design": {"base": "Sn", "second": "In", "second_percent": 13, "third": "Zn", "third_percent": 27, "fourth": null, "fourth_percent": 0}, "nominal_atomic_percent": {"In": 4.88, "O": 62.48, "Sn": 22.51, "Zn": 10.13}, "method": "One cell of this glass, which learned potentials quenched from the melt and DFT then relaxed. One cell's values scatter about the glass's. Springs kept the hot anions from pairing. So fast a quench leaves more disorder than a real glass has, and the composition may really crystallise or unmix. VASP then calculated the cells in r²SCAN+rVV10 at one k-point, without spin. A cell counts as relaxed if no force is over 0.15 eV/Å. A learned potential proposes how the ions follow a strain or a field, and directions in which it slides are pinned. That can leave one cell's modulus a fifth too high. The moduli are Voigt's averages, an upper bound. Neighbours are counted within 1.32 times the cation's usual distance to its three nearest anions, and their means are over the cations. The mean bond length averages each kind of bond's median. The formation energy is from the elements' crystals and molecules, whose runs had their own cutoff and k-meshes, with no correction. The electrons' responses are plain r²SCAN's. ε∞ is from our DFT code, by perturbation theory on a 3×3×3 mesh, with the cells as VASP had relaxed them. The ions' part of κ is VASP's, with Born charges from a finite field at one k-point. The spectrum is VASP's, of independent electrons on a 3×3×3 mesh, with the empty bands raised by HSE06's shift. Tauc's line is fitted where α is 30,000 to 200,000 per cm, and no gap is given where it ends well below the cells' lowest transitions. The index is at 633 nm, from our DFT code's ε∞, with that spectrum's dispersion.", "check_against_measurements": {"summary": "Against measurements on dense films and bulk glasses of oxides and oxynitrides, this method's mean error, and its root-mean-square error in a change, were: density 1% low and 5% (45 cases); Young's modulus 18% low and 21% (29 cases); index 1% high and 3% (34 cases); dielectric constant κ 3% low and 37% (76 cases); Tauc gap 13% low and 23% (31 cases, and 1 with no value). Over amorphous materials of all sorts, they were 1% high and 2% for 50 bond lengths, and 1% high and 13% for 53 coordination numbers. No formation energy or thermal conductivity was compared. Those cases had ε∞ from VASP's finite field at one k-point, so the index and κ with our DFT code's ε∞ haven't been compared with measurements.", "properties": {"density": {"bar": "met", "least_change_taken_as_resolved": "12%"}, "Young's modulus": {"bar": "missed, with an error in a change of 21% (23% among films), against a bar of 11% and 64% for predicting no change", "least_change_taken_as_resolved": "26%"}, "refractive index": {"bar": "missed, with an error in a change of 4.1% among films, against a bar of 3.5% and 19% for predicting no change", "least_change_taken_as_resolved": "7%"}, "dielectric constant κ": {"bar": "missed, with an error in a change of 37% (45% among films), against a bar of 15% and 90% for predicting no change", "least_change_taken_as_resolved": "57%"}, "mean bond length": {"bar": "missed, with an error in a change of 2.7% among films, against a bar of 2% and 22% for predicting no change", "least_change_taken_as_resolved": "4%"}, "mean coordination number": {"bar": "missed, with an error in a change of 13% (15% among films), against a bar of 10% and 69% for predicting no change", "least_change_taken_as_resolved": "17%"}}}, "atoms_in_the_cell": {"In": 4, "O": 62, "Sn": 23, "Zn": 10}, "density_g_per_cm3": 6.349, "youngs_modulus_gpa": 122.415, "mean_coordination": 5.432, "mean_bond_length_angstrom": 2.059, "formation_energy_ev_per_atom": -1.72, "static_dielectric_constant": 13.329, "refractive_index": 2.122, "tauc_gap_ev": 2.165, "bulk_modulus_gpa": 107.852, "shear_modulus_gpa": 46.694, "electronic_dielectric_constant": 4.255, "hse06_gap_between_levels_at_gamma_ev": 1.971, "failures": [], "structure_from_the_learned_potential": {"cubic_cell_side_angstrom": 10.836, "positions_angstrom": {"In": [[8.406, 6.321, 6.788], [3.038, 0.873, 6.664], [2.589, 5.265, 10.545], [1.366, 4.443, 2.914]], "O": [[1.123, 2.025, 7.155], [4.993, 4.714, 9.67], [6.077, 2.224, 10.777], [10.551, 10.671, 6.677], [4.28, 1.475, 8.625], [2.498, 10.416, 8.269], [10.126, 4.779, 6.91], [1.648, 6.573, 1.279], [6.411, 5.701, 2.089], [1.735, 7.899, 6.433], [10.201, 3.101, 9.347], [7.444, 0.742, 3.172], [9.016, 1.736, 0.743], [7.604, 2.153, 8.605], [0.874, 1.256, 1.917], [7.13, 8.279, 1.268], [1.119, 1.064, 9.993], [2.976, 3.191, 3.572], [9.493, 6.318, 1.856], [9.24, 10.686, 9.488], [6.521, 2.406, 5.3], [9.452, 9.679, 1.462], [7.27, 10.673, 6.313], [2.497, 9.912, 2.41], [5.172, 5.045, 4.386], [2.904, 7.339, 9.877], [0.01, 5.543, 4.207], [0.757, 4.047, 0.979], [4.471, 8.14, 7.905], [9.261, 7.218, 10.241], [1.934, 4.748, 6.554], [6.111, 9.503, 3.827], [6.603, 10.637, 0.849], [0.618, 8.355, 3.55], [7.368, 5.223, 8.132], [3.987, 4.98, 1.292], [4.563, 0.672, 3.331], [3.801, 9.769, 10.624], [2.672, 5.731, 3.953], [4.064, 7.773, 4.108], [8.432, 8.413, 3.931], [0.404, 2.98, 4.255], [4.675, 10.538, 6.082], [3.947, 2.742, 6.366], [2.538, 3.542, 9.233], [0.806, 5.538, 9.358], [4.453, 7.978, 1.495], [3.528, 1.592, 0.973], [5.87, 3.084, 2.414], [7.697, 4.643, 0.037], [6.378, 10.082, 9.177], [6.855, 7.683, 7.178], [4.572, 5.141, 7.143], [0.376, 8.693, 8.667], [9.937, 7.335, 5.882], [0.885, 9.34, 0.5], [8.658, 3.478, 3.295], [6.201, 7.151, 10.092], [10.099, 0.277, 3.759], [8.021, 5.206, 5.042], [9.345, 2.252, 5.926], [2.029, 0.622, 4.756]], "Sn": [[9.831, 7.163, 3.665], [9.68, 3.995, 4.998], [7.705, 9.661, 2.601], [3.097, 0.74, 10.045], [5.698, 8.974, 10.797], [10.014, 9.052, 10.297], [6.792, 3.919, 3.948], [0.387, 10.084, 2.439], [5.678, 6.371, 8.315], [2.723, 1.328, 2.875], [7.572, 0.927, 10.171], [0.027, 2.313, 0.285], [0.157, 1.234, 5.331], [4.53, 6.278, 2.831], [4.303, 3.44, 8.255], [3.483, 4.365, 5.293], [5.819, 4.098, 0.679], [0.796, 3.892, 8.101], [5.953, 9.484, 7.28], [2.436, 8.402, 8.252], [2.579, 8.338, 0.824], [7.81, 6.514, 0.719], [6.106, 0.498, 4.726]], "Zn": [[0.709, 6.16, 6.181], [0.174, 0.542, 8.374], [4.301, 9.444, 3.233], [9.042, 1.693, 2.746], [2.233, 7.728, 4.503], [5.534, 1.303, 1.659], [8.335, 3.876, 9.159], [7.8, 1.648, 6.813], [10.764, 6.007, 0.256], [10.648, 8.853, 6.723]]}}, "structure_relaxed_by_dft": {"cubic_cell_side_angstrom": 10.814, "positions_angstrom": {"In": [[8.398, 6.321, 6.777], [3.007, 0.855, 6.652], [2.589, 5.223, 10.527], [1.371, 4.457, 2.896]], "O": [[1.118, 2.036, 7.12], [4.974, 4.707, 9.658], [6.04, 2.229, 10.738], [10.515, 10.682, 6.697], [4.289, 1.448, 8.618], [2.551, 10.364, 8.259], [10.1, 4.778, 6.902], [1.644, 6.53, 1.291], [6.428, 5.691, 2.118], [1.749, 7.894, 6.413], [10.188, 2.997, 9.264], [7.441, 0.757, 3.176], [8.988, 1.737, 0.729], [7.572, 2.152, 8.583], [0.864, 1.234, 1.912], [7.128, 8.271, 1.261], [1.09, 1.029, 9.961], [2.966, 3.191, 3.567], [9.488, 6.293, 1.855], [9.197, 10.672, 9.46], [6.511, 2.43, 5.282], [9.439, 9.662, 1.443], [7.254, 10.669, 6.306], [2.495, 9.873, 2.408], [5.172, 5.036, 4.397], [2.902, 7.294, 9.869], [0.03, 5.532, 4.209], [0.774, 4.019, 0.961], [4.471, 8.112, 7.899], [9.231, 7.217, 10.211], [1.923, 4.749, 6.528], [6.108, 9.495, 3.822], [6.574, 10.623, 0.856], [0.621, 8.324, 3.534], [7.343, 5.193, 8.092], [3.997, 4.982, 1.302], [4.548, 0.691, 3.334], [3.792, 9.731, 10.62], [2.682, 5.732, 3.945], [4.097, 7.763, 4.14], [8.385, 8.36, 3.903], [0.396, 2.957, 4.215], [4.659, 10.511, 6.064], [3.934, 2.72, 6.356], [2.547, 3.517, 9.197], [0.79, 5.496, 9.351], [4.455, 7.952, 1.513], [3.498, 1.58, 0.963], [5.875, 3.074, 2.405], [7.696, 4.63, 0.038], [6.366, 10.055, 9.166], [6.859, 7.679, 7.176], [4.549, 5.127, 7.135], [0.385, 8.6, 8.652], [9.921, 7.353, 5.877], [0.894, 9.297, 0.495], [8.66, 3.494, 3.276], [6.183, 7.12, 10.082], [10.071, 0.251, 3.752], [8.031, 5.245, 5.002], [9.327, 2.263, 5.922], [2.012, 0.606, 4.737]], "Sn": [[9.81, 7.138, 3.672], [9.674, 3.996, 4.986], [7.7, 9.657, 2.597], [3.068, 0.709, 10.011], [5.683, 8.947, 10.784], [10.013, 9.043, 10.252], [6.797, 3.942, 3.922], [0.39, 10.048, 2.43], [5.666, 6.356, 8.296], [2.709, 1.329, 2.872], [7.526, 0.926, 10.15], [0.033, 2.289, 0.286], [0.145, 1.223, 5.313], [4.541, 6.273, 2.85], [4.33, 3.406, 8.244], [3.482, 4.354, 5.292], [5.813, 4.098, 0.68], [0.81, 3.889, 8.068], [5.941, 9.471, 7.264], [2.438, 8.369, 8.245], [2.58, 8.295, 0.838], [7.806, 6.504, 0.724], [6.089, 0.513, 4.714]], "Zn": [[0.703, 6.176, 6.19], [10.75, 0.784, 8.363], [4.295, 9.43, 3.234], [9.035, 1.703, 2.737], [2.248, 7.717, 4.496], [5.495, 1.302, 1.647], [8.325, 3.864, 9.132], [7.754, 1.683, 6.783], [10.738, 6.0, 0.258], [10.651, 8.866, 6.732]]}}, "run_times": ["r²SCAN response to a field in our DFT code, 4 runs (96 to 101 atoms): 26 to 34 s each on one H100."]}